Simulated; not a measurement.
{"formula": "Ca3Ga2O6", "space_group": "I4/mmm", "property": "Seebeck coefficient against doping and temperature", "of": {"carriers": "electrons"}, "method": {"name": "Boltzmann equation at a constant relaxation time, on r²SCAN's bands with spin–orbit coupling", "program": "The DFT code and BoltzTraP2 26.3.1", "known_error": "In our only tests with gaps over 1 eV in r²SCAN, on three oxides and TiCoSb, whose gaps reach 2.2 eV, it fell short of all 14 measured coefficients, typically by a third. Our checks add no k-points between the lines that a note describes, so a value can occasionally be off by several times what they show, above all where many bands cross near an edge, as in a supercell."}, "notes": ["Each mass is that of one parabolic band with as many electrons and the same conductivity or Seebeck coefficient.", "The values without an axis are for grains of all orientations side by side.", "While one sign of carrier conducts, the coefficient depends on how the relaxation time changes with energy, and not on its length. The second set of values has scattering in proportion to the density of states, which in doped crystals missed measurements by more, nearly always falling short, and sometimes had the wrong sign.", "The highest power factor is sought among the dopings of 10¹⁷ to 10²¹ per cm³ that give the coefficient the carriers' own sign, and leave the Fermi level within 0.5 eV of the gap.", "Doping only moves the Fermi level in the static crystal's bands, which is crude at 10²¹ per cm³. Phonon drag and polarons are left out, and whether the crystal can be so doped or so heated isn't calculated.", "The remaining notes are on the crystal's structure and ground state.", "The gap in r²SCAN is typically 20 to 30% too narrow, by our tests."], "caution": "Some of these results are doubtful; see the notes after them.", "structure": {"cell": {"a": 3.766, "c": 18.958}, "sites": [["Ca", "2a", 0, 0, 0], ["Ca", "4e", 0, 0, 0.1821], ["Ga", "4e", 0, 0, 0.3977], ["O", "4e", 0, 0, 0.2999], ["O", "8g", 0, 0.5, 0.0818]], "relaxed_in": "r²SCAN", "starting_structure": "a calculated one from the Open Quantum Materials Database"}, "values": {"net_doping_per_cm3": [1e+18, 1e+19, 1e+20, 1e+21], "seebeck_coefficient_microvolt_per_K": {"300 K": [-396, -207, -72, null], "600 K": [-494, -299, -130, null], "900 K": [-550, -354, -170, null]}, "seebeck_coefficient_with_scattering_by_density_of_states_microvolt_per_K": {"300 K": [-344, -158, -32, null], "600 K": [-434, -240, -83, null], "900 K": [-492, -297, -126, null]}, "seebeck_coefficient_by_axis_microvolt_per_K": {"a": {"300 K": [-398, -210, -76, null], "600 K": [-499, -304, -135, null], "900 K": [-556, -360, -176, null]}, "c": {"300 K": [-382, -192, -36, null], "600 K": [-453, -256, -67, null], "900 K": [-488, -289, -92, null]}}, "conductivity_over_relaxation_time_1e18_per_ohm_m_s": {"300 K": [0.065, 0.64, 5.7, null], "600 K": [0.06, 0.59, 5.4, null], "900 K": [0.055, 0.55, 5.2, null]}, "conductivity_over_relaxation_time_by_axis_1e18_per_ohm_m_s": {"a": {"300 K": [0.084, 0.83, 7.7, null], "600 K": [0.08, 0.79, 7.5, null], "900 K": [0.076, 0.75, 7.3, null]}, "c": {"300 K": [0.027, 0.26, 1.7, null], "600 K": [0.02, 0.19, 1.3, null], "900 K": [0.015, 0.14, 1.0, null]}}, "fermi_level_above_the_conduction_band_bottom_eV": {"300 K": [-0.05, 0.02, 0.15, null], "600 K": [-0.17, -0.04, 0.13, null], "900 K": [-0.3, -0.12, 0.1, null]}, "conductivity_mass_in_electron_masses": {"300 K": [0.43, 0.44, 0.49, null], "600 K": [0.47, 0.48, 0.52, null], "900 K": [0.51, 0.51, 0.55, null]}, "seebeck_mass_in_electron_masses": {"300 K": [0.47, 0.47, 0.53, null], "600 K": [0.5, 0.51, 0.54, null], "900 K": [0.52, 0.52, 0.53, null]}, "highest_power_factor_over_relaxation_time_1e10_W_per_m_K2_s": {"300 K": 3.2, "600 K": 9.1, "900 K": 15}, "doping_at_that_power_factor_per_cm3": {"300 K": 3e+19, "600 K": 9e+19, "900 K": 1e+20}, "seebeck_coefficient_at_that_power_factor_microvolt_per_K": {"300 K": -125, "600 K": -134, "900 K": -149}, "gap_of_these_bands_eV": 2.24}, "ground_state": {"method": "r²SCAN", "program": "dft", "energy_above_hull_meV_per_atom": 68, "magnetic_order": "none"}, "notes_on_the_results": {"notes": ["The bands have a gap of 2.24 eV, against a gap of 2.24 eV without spin–orbit coupling.", "Within 0.3 eV of their bottom, the conduction bands have minima at Γ (one valley).", "The sums count the calculated bands' states within 1.2 eV of the band edges, with BoltzTraP2's limit on the Fermi function's argument (fd._FD_XMAX) set to 60. For the second set, our script finds the mean squared velocity at each energy in bins of 0.005 meV, on up to eight randomly shifted k-meshes.", "BoltzTraP2 interpolated the bands from 395 k-points that symmetry leaves distinct, and misses further points near the edges by about 1 meV. The crystal's lattice planes lie up to 9.5 Å apart, so each k-point near a band edge was put on a line of 16 across the zone, at right angles to those planes. As a check, the sums were repeated with lines of half as many, and with a Fourier series that is smoother from one line to the next, each time with other random shifts. That changes the given tables of Seebeck coefficients and conductivities by 1% or less, with a coefficient's size taken as at least 86 μV/K and at most 500.", "A null Seebeck coefficient at one doping is where the Fermi level would lie over 0.5 eV beyond the gap, which wasn't calculated."]}, "run_times": {"this_property": ["r²SCAN+SOC single point with band energies, 3 runs (11 atoms, 72 k-points): from 8 s (bands at 27 k-points) to 17 s (bands at 98 k-points) on 16 vCPUs (AMD EPYC), summing to 36 s.", "r²SCAN+SOC single point with band energies, 2 runs (11 atoms, 72 k-points, bands at 138 k-points): 84 s to 1.7 min each on 4 vCPUs (Intel Xeon).", "BoltzTraP2, band interpolation and Boltzmann transport, 3 runs (11 atoms, 7 bands): from 16 s (224 irreducible k-points) to 20 s (395 irreducible k-points) on 4 vCPUs (Intel Xeon), summing to 53 s.", "BoltzTraP2, band interpolation and search for valleys (11 atoms, 7 bands, 125 irreducible k-points): 3 s on 4 vCPUs (AMD EPYC).", "Together these used 26 vCPU-minutes."]}}